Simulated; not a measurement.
{"formula": "Ni3PdN", "space_group": "Pm-3m", "property": "relaxed structure and formation energy", "method": {"name": "r²SCAN", "program": "dft", "known_error": "On magnetic metals in our tests, it missed measured formation enthalpies by 0.08 eV per atom and volumes by 2% on average. Its competing phases and elements may have used any of our builds. Put on one zero, their energies agreed within 0.13 meV per atom in nine of ten, but about one magnetic run in fifty ended in another state."}, "notes": ["A learned potential took the relaxation's first steps, and DFT finished it. No distortion of lower symmetry was looked for, except any that an order of spins or orbitals brings, so the crystal may be unstable against one.", "The hull is built from a list of measured and predicted phases of these elements, in the same method. Most of those were relaxed by a learned potential and then loosely by DFT, which in a few left the potential's cell as it was.", "In our tests the cohesive energies of 22 transition metals missed by 0.4 eV per atom on average, and a compound carries its elements' errors in proportion.", "The states at the Fermi level are averaged over about 0.1 eV.", "Our list of phases has no other structure of this formula, so none was compared.", "r²SCAN can give a metal moments that are too large, or that the real one lacks, and can choose the wrong order."], "structure": {"cell": {"a": 3.765}, "sites": [["Ni", "3c", 0, 0.5, 0.5], ["Pd", "1a", 0, 0, 0], ["N", "1b", 0.5, 0.5, 0.5]], "relaxed_in": "r²SCAN", "before_relaxation": {"source": "a calculated one from the Alexandria database", "space_group": "Imma", "cell": {"a": 5.354, "b": 7.586, "c": 5.374}, "sites": [["Ni", "4e", 0, 0.25, 0.0163], ["Ni", "8g", 0.25, 0.0094, 0.25], ["Pd", "4e", 0, 0.25, 0.5209], ["N", "4a", 0, 0, 0]]}}, "values": {"formation_energy_eV_per_atom": -0.014, "energy_above_hull_meV_per_atom": 0, "cohesive_energy_eV_per_atom": 4.58, "band_gap_eV": 0.0, "states_at_fermi_level_per_eV_per_atom": 1.2, "unenhanced_sommerfeld_coefficient_mJ_per_K2_per_mol_of_atoms": 2.82, "density_g_per_cm3": 9.22, "volume_Å3_per_atom": 10.68, "magnetic_order": "ferromagnetic", "kind_of_order_is_decided_in_this_method": true, "net_moment_μB_per_formula_unit": 1.91, "dimensions_of_bonding": 3, "is_polar": false, "nearest_neighbours_Å": {"Ni–N": 1.88, "Ni–Pd": 2.66}, "neighbours": {"Ni": "2 N at 1.88 Å (180° apart), 8 Ni at 2.66 Å and 4 Pd at 2.66 Å", "Pd": "12 Ni at 2.66 Å [cuboctahedron]", "N": "6 Ni at 1.88 Å [NNi₆ octahedron]"}, "shortest_distances_of_other_pairs_Å": {"Pd–Pd": 3.77}, "lowest_mixture_of_other_formulas": [{"formula": "Ni", "share_of_atoms": 0.533}, {"formula": "NiPd3", "space_group": "P4/mmm", "share_of_atoms": 0.267, "formation_energy_eV_per_atom": -0.023, "structure_is_by_analogy": true}, {"formula": "N2", "space_group": "Pa-3", "share_of_atoms": 0.2, "formation_energy_eV_per_atom": -0.016, "structure_is_from": "the Materials Project"}], "energy_above_that_mixture_meV_per_atom": -5}, "notes_on_the_results": {"notes": ["The crystal's relaxation began in space group Imma with 10 atoms in the primitive cell, and ended within 0.03 Å of the higher symmetry of space group Pm-3m.", "The formation energy is relative to ferromagnetic fcc Ni, fcc Pd (ferromagnetic in r²SCAN, unlike the real metal; the moments lower that metal by about 10 meV per Pd atom) and N₂ molecules.", "The relaxed crystal is itself among the listed phases, one built by analogy with a form of Fe₃PdN."]}, "run_times": {"relaxation_and_ground_state": ["The learned potential PET-OMat, first guess at the structure, which DFT may not use (10 atoms): 10 s on 4 vCPUs (AMD EPYC).", "r²SCAN single point, 7 runs: from 10 s (5 atoms, 13×13×13 k-mesh, spin-polarised) to 38 s (10 atoms, 432 k-points, spin-polarised, light settings) on 4 vCPUs (AMD EPYC), summing to 2.6 min.", "r²SCAN single point, 8 runs (spin-polarised, light settings): from 10 s (10 atoms, 8×8×8 k-mesh) to 28 s (20 atoms, 216 k-points) on 16 vCPUs (AMD EPYC), summing to 2.5 min.", "r²SCAN relaxation, 8 runs: from 13 s (10 atoms, 7×7×7 k-mesh, 9 steps) to 72 s (20 atoms, 504 k-points, spin-polarised, 5 steps) on 16 vCPUs (AMD EPYC), summing to 3.6 min.", "r²SCAN single point (10 atoms, 432 k-points, spin-polarised, light settings): 2.8 min on 16 vCPUs (AMD EPYC).", "r²SCAN relaxation (20 atoms, 200 k-points, spin-polarised, 8 steps): 4.0 min on 16 vCPUs (AMD EPYC).", "r²SCAN single point with band energies (5 atoms, 13×13×13 k-mesh, bands at 146 k-points, spin-polarised): 21 s on 4 vCPUs (AMD EPYC).", "Together these used 3.6 vCPU-hours."]}}